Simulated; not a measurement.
{"formula": "KSn2Se4", "space_group": "Cm", "property": "electric field gradients and quadrupole couplings", "method": {"name": "r²SCAN+rVV10", "program": "dft", "known_error": "In our tests on 74 crystals, 83 quadrupole couplings of various elements lay typically 10% from the measured ones, and within 25% four times in five, though small ones can be far off."}, "notes": ["The gradients are for atoms at rest. Vzz is the tensor's principal value of largest size. A coupling is the size of eQVzz/h, for the isotope's tabulated quadrupole moment Q (Stone, IAEA, INDC(NDS)-0833, 2021). A site's number counts its element's sites in the structure's order.", "Spin–orbit coupling is left out, which can move the gradients at and beside Sn. In our tests it moved some heavy elements' by next to nothing, and Bi's in Bi₂Se₃ by over half.", "The remaining notes are on the crystal's structure and ground state.", "The gap in r²SCAN+rVV10 is typically 20 to 30% too narrow, by our tests."], "caution": "Some of these results are doubtful; see the notes after them.", "structure": {"cell": {"a": 6.473, "b": 18.947, "c": 7.422, "beta": 96.8}, "sites": [["K", "4b", 0, 0.1549, 0], ["Sn", "2a", 0.4033, 0, 0.5864], ["Sn", "2a", 0.5083, 0, 0.0933], ["Sn", "4b", 0.4863, 0.189, 0.4058], ["Se", "2a", 0.1772, 0, 0.8365], ["Se", "2a", 0.1845, 0, 0.2864], ["Se", "4b", 0.0077, 0.3351, 0.0803], ["Se", "4b", 0.1175, 0.1879, 0.5032], ["Se", "4b", 0.1801, 0.4025, 0.6148]], "relaxed_in": "r²SCAN+rVV10", "starting_structure": "a calculated one from the Materials Project"}, "values": {"sites": {"K": {"Vzz_1e21_V_per_m2": -1.78, "asymmetry": 0.83, "Vzz_axis": "towards a neighbouring Se", "isotope": "39K", "quadrupole_coupling_size_MHz": 2.6, "highest_NQR_line_MHz": 1.44}, "Sn1": {"Vzz_1e21_V_per_m2": 6.88, "asymmetry": 0.41}, "Sn2": {"Vzz_1e21_V_per_m2": -18.5, "asymmetry": 0.71}, "Sn3": {"Vzz_1e21_V_per_m2": -9.42, "asymmetry": 0.36}, "Se1": {"Vzz_1e21_V_per_m2": -30.6, "asymmetry": 0.76}, "Se2": {"Vzz_1e21_V_per_m2": -31.2, "asymmetry": 0.77}, "Se3": {"Vzz_1e21_V_per_m2": 37.4, "asymmetry": 0.36}, "Se4": {"Vzz_1e21_V_per_m2": -35.3, "asymmetry": 0.34}, "Se5": {"Vzz_1e21_V_per_m2": -36.9, "asymmetry": 0.31}}}, "ground_state": {"method": "r²SCAN+rVV10", "program": "dft", "energy_above_hull_meV_per_atom": 17, "magnetic_order": "none"}, "notes_on_the_results": {"notes": ["Where the asymmetry is near 1, Vzz's sign and axis say little."]}, "run_times": {"this_property": ["r²SCAN+rVV10 single point with electric field gradients (14 atoms, 80 k-points): 23 s on 16 vCPUs (AMD EPYC)."]}}